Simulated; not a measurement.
{"formula": "CdO", "space_group": "P6_3mc", "property": "elastic stiffness", "method": {"name": "r²SCAN, from the stresses under strains of about 1% with the atoms relaxed, at 0 K", "program": "dft", "known_error": "In our tests of r²SCAN on semiconductors and insulators without moments, the bulk modulus was typically 6% from the measured one (167 crystals), and the shear modulus 4%, mostly too high (57). The strained cells have tetrahedra with Blöchl's correction."}, "notes": ["The constants are the independent ones, in Voigt's notation, with x along a and y in the plane of a and b.", "The first three moduli are a polycrystal's, as Hill's means of Reuss's and Voigt's bounds, and they give the sound speeds and the Debye temperature. The hydrostatic bulk modulus is a single crystal's, in the limit of zero pressure. The minimum conductivity is Cahill's estimate of what vibrations alone would carry in the same solid fully disordered, at high temperature, and isn't the crystal's.", "An elastically stable crystal can still have unstable vibrations.", "The remaining notes are on the crystal's structure and ground state.", "The gap of an oxide of Zn, Cd, In or tetravalent Sn in r²SCAN is often half the real one."], "caution": "The crystal's structure or ground state is in some doubt; see the notes after the results.", "values": {"bulk_modulus_GPa": 100.0, "shear_modulus_GPa": 15.3, "young_modulus_GPa": 43.7, "poisson_ratio": 0.43, "elastically_stable": true, "elastic_constants_GPa": {"C11": 142, "C12": 111, "C13": 93.9, "C33": 91.9, "C44": 19.5}, "density_g_per_cm3": 6.56, "hydrostatic_bulk_modulus_GPa": 91.8, "bulk_modulus_bounds_GPa": [91.8, 108], "shear_modulus_bounds_GPa": [14.5, 16.1], "universal_anisotropy_index": 0.75, "bulk_over_shear_modulus": 6.53, "young_moduli_along_x_y_z_GPa": [41.5, 41.5, 22.2], "linear_compressibilities_along_x_y_z_per_TPa": [-0.36, -0.36, 11.6], "longitudinal_sound_speed_km_per_s": 4.28, "transverse_sound_speed_km_per_s": 1.53, "mean_sound_speed_km_per_s": 1.73, "debye_temperature_K": 204, "minimum_lattice_thermal_conductivity_W_per_m_K": 0.64}, "measured": ["Measured on CdO (cubic, Fm-3m): Debye temperature 415 K.", "Measured on CdO (Fm-3m): bulk modulus 140 GPa.", "Measured on CdO (monteponite, Fm-3m): bulk modulus 148 GPa (298 K, isothermal, K' fixed at 4).", "Measured on CdO (cubic, Fm-3m): density 8.238 g/cm³ (300 K, X-ray cell volume).", "Measured on CdO (Fm-3m): density 8.15 g/cm³ (293 K, crystalline)."], "structure": {"cell": {"a": 3.652, "c": 5.626}, "sites": [["Cd", "2b", "1/3", "2/3", 0], ["O", "2b", "1/3", "2/3", 0.3947]], "relaxed_in": "r²SCAN", "starting_structure": "a calculated one from the Open Quantum Materials Database"}, "ground_state": {"method": "r²SCAN", "program": "dft", "energy_above_hull_meV_per_atom": 78, "magnetic_order": "none"}, "notes_on_the_results": {"notes": ["The remaining notes are on the crystal's structure and ground state.", "The crystal's relaxation began in space group Cmc2_1 with 4 atoms in the primitive cell, and ended within 0.03 Å of the higher symmetry of space group P6_3mc.", "Started from a learned potential's guess instead, DFT relaxes the crystal into another form, with space group P6_3/mmc and 15.32 Å³ per atom, which is 30 meV per atom lower.", "The crystal lies 78 meV per atom above another structure of this formula, a measured one (COD 9006671) in space group Fm-3m."]}, "run_times": {"this_property": ["r²SCAN relaxation in a fixed cell for the elastic constants, 6 runs (4 atoms, 5,200 k-points, 5 steps): 20 to 35 s each on 16 vCPUs (AMD EPYC), summing to 3.0 min."]}}